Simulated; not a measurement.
{"formula": "Mg3Ag3Zn2", "space_group": "Immm", "property": "plasma frequency and Fermi velocity", "method": {"name": "r²SCAN", "program": "The DFT code and BoltzTraP2 26.3.1", "known_error": "In our tests on 28 metals, its plasma frequencies missed the measured ones by 13% in the median and were mostly too high, most of all in the magnets Fe and FeSn, at 1.7 and 2.6 times the measured."}, "notes": ["BoltzTraP2 interpolated the bands from 1855 irreducible k-points. The sums over the Fermi surface are at 300 K, without spin–orbit coupling. The plasma frequency is Drude's, unscreened. All electrons are taken to have one mean free path λ, which isn't calculated. Correlations that make electrons heavier are left out."], "caution": "The crystal's structure or ground state is in some doubt; see the notes after the results.", "structure": {"cell": {"a": 3.425, "b": 4.445, "c": 17.973}, "sites": [["Mg", "2a", 0, 0, 0], ["Mg", "4j", 0.5, 0, 0.3727], ["Ag", "2c", 0.5, 0.5, 0], ["Ag", "4j", 0.5, 0, 0.1326], ["Zn", "4i", 0, 0, 0.2474]], "relaxed_in": "r²SCAN", "starting_structure": "a calculated one from the Alexandria database"}, "values": {"plasma_frequency_eV": 7.76, "rms_fermi_velocity_1e5_m_per_s": 13.0, "resistivity_times_mean_free_path_1e-16_ohm_m2": 10.9, "lowest_plasma_frequency_eV": 7.46, "highest_plasma_frequency_eV": 8.17, "resistivity_times_mean_free_path_along_best_axis_1e-16_ohm_m2": 9.95, "resistivity_times_mean_free_path_along_worst_axis_1e-16_ohm_m2": 11.7}, "ground_state": {"method": "r²SCAN", "program": "dft", "energy_above_hull_meV_per_atom": 45, "magnetic_order": "none"}, "notes_on_the_results": {"notes": ["The plasma frequency is 8.17 eV along b, 7.64 along c and 7.46 along a, with a root mean square of 7.76. On their own k-mesh, these sums have 0.23 states per eV and atom at the Fermi level.", "The resistivity times λ is 9.95 × 10⁻¹⁶ Ω m² along b, 11.4 along c and 11.7 along a, with a harmonic mean of 10.9.", "The remaining notes are on the crystal's structure and ground state.", "The crystal's relaxation moved far from the starting structure."]}, "run_times": {"this_property": ["r²SCAN single point with band energies (8 atoms, 400 k-points, bands at 103 k-points): 18 s on 4 vCPUs (AMD EPYC).", "r²SCAN single point with band energies, 7 runs (8 atoms, 400 k-points): from 12 s to 20 s (both of those: bands at 320 k-points) on 16 vCPUs (AMD EPYC), summing to 1.8 min.", "BoltzTraP2, band interpolation and Boltzmann transport, 4 runs (8 atoms): from 9 s (5 bands, 103 irreducible k-points) to 28 s (6 bands, 1,855 irreducible k-points) on 4 vCPUs (AMD EPYC), summing to 57 s.", "Together these used 34 vCPU-minutes."]}}